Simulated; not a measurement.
{"formula": "Zn3WN4", "space_group": "Pmn2_1", "property": "lattice thermal conductivity", "of": {"temperature_K": 300}, "method": {"name": "the phonons' Boltzmann equation with three-phonon, four-phonon and isotope scattering, and wave-like tunnelling between branches, on forces from r²SCAN", "program": "The DFT code, phono3py 4.13 and FourPhonon 1.3, with our own scripts for the force constants", "known_error": "In our test of r²SCAN near 300 K on 44 crystals that are bonded in three dimensions, it lay typically 13% above single crystals' measured values and 50% above polycrystals', and one in ten was off by a factor of 2."}, "notes": ["The crystal is taken as perfectly ordered, and any mixing of its elements on one kind of site, as in a solid solution, would usually lower the conductivity, and greatly if their masses differ widely.", "The conductivity is a mean over directions, for the perfect lattice as it is at 0 K, whether or not that survives to this temperature.", "The force constants were fitted to the forces in 86 randomly displaced supercells, with Born charges found by perturbation theory with r²SCAN.", "The strongest bonds set the cubic forces' share, which says little of a loosely held atom.", "The carriers' medians are weighted by the heat that each mode carries, and that of the free path needn't be the product of the other two. These medians follow whichever modes still carry the heat, so more scattering can raise them.", "Branches are counted from the lowest at each wavevector.", "The phonons' mesh has 441 wavevectors, and a listed mode's share of the heat is that of all its equivalent wavevectors together. The modes nearest Γ also stand for the longer waves that the mesh misses, so their shares, and those of the lowest frequencies, depend on the mesh.", "The grains' walls are taken to scatter every phonon.", "Wavevectors q are in the reciprocal axes of the conventional cell.", "The values leave out spin–orbit coupling.", "The remaining notes are on the crystal's structure and ground state.", "The gap in r²SCAN is typically 20 to 30% too narrow, by our tests."], "structure": {"cell": {"a": 6.514, "b": 5.634, "c": 5.309}, "sites": [["Zn", "2a", 0, 0.1676, 0], ["Zn", "4b", 0.2487, 0.3324, 0.4993], ["W", "2a", 0, 0.83, 0.5], ["N", "2a", 0, 0.1433, 0.6163], ["N", "2a", 0, 0.8292, 0.1498], ["N", "4b", 0.2366, 0.6735, 0.6159]], "relaxed_in": "r²SCAN", "starting_structure": "a calculated one from the Materials Project"}, "values": {"conductivity_W_per_m_K": 37, "conductivity_by_axis_W_per_m_K": {"a": 37, "b": 33, "c": 41}, "isotopically_pure_conductivity_W_per_m_K": 42, "conductivity_in_100_nm_grains_W_per_m_K": 14, "lattice_thermal_diffusivity_mm2_per_s": 14, "isochoric_heat_capacity_MJ_per_m3_K": 2.56, "heat_carriers": {"median_free_path_nm": 210, "median_speed_km_per_s": 2.8, "median_lifetime_ps": 59, "percent_of_heat_capacity_that_carries_half_the_heat": 1.1}, "frequency_below_which_heat_is_carried_cm-1": {"50%": 63, "90%": 149}, "percent_of_heat_by_frequency_cm-1": {"0 to 40": 22, "40 to 60": 24, "60 to 80": 18, "80 to 100": 14, "100 to 120": 5, "120 to 140": 5, "140 to 160": 6, "160 to 180": 4, "over 180": 3}, "percent_of_heat_by_branch": {"1": 28, "2": 28, "3": 22, "4": 3, "5": 2, "6": 1, "7 to 48": 17}, "modes_that_carry_the_most_heat": [{"branch": 2, "at": "q = (1/7, 1/7, 1/9)", "equivalent_wavevectors": 8, "frequency_cm-1": 41, "speed_km_per_s": 3.2, "lifetime_ps": 190, "percent_of_heat": 2.9}, {"branch": 3, "at": "q = (1/7, 0, 0)", "equivalent_wavevectors": 2, "frequency_cm-1": 43, "speed_km_per_s": 5.7, "lifetime_ps": 180, "percent_of_heat": 2.6}, {"branch": 3, "at": "q = (1/7, 1/7, 1/9)", "equivalent_wavevectors": 8, "frequency_cm-1": 74, "speed_km_per_s": 5.3, "lifetime_ps": 56, "percent_of_heat": 2.3}, {"branch": 3, "at": "q = (0, 1/7, 0)", "equivalent_wavevectors": 2, "frequency_cm-1": 48, "speed_km_per_s": 5.6, "lifetime_ps": 130, "percent_of_heat": 2.3}, {"branch": 1, "at": "q = (1/7, 1/7, 1/9)", "equivalent_wavevectors": 8, "frequency_cm-1": 38, "speed_km_per_s": 2.9, "lifetime_ps": 180, "percent_of_heat": 2.2}, {"branch": 3, "at": "q = (1/7, 0, 1/9)", "equivalent_wavevectors": 4, "frequency_cm-1": 58, "speed_km_per_s": 5.5, "lifetime_ps": 91, "percent_of_heat": 2.2}, {"branch": 2, "at": "q = (0, 1/7, 1/9)", "equivalent_wavevectors": 4, "frequency_cm-1": 37, "speed_km_per_s": 3.5, "lifetime_ps": 200, "percent_of_heat": 2.1}, {"branch": 3, "at": "q = (0, 1/7, 1/9)", "equivalent_wavevectors": 4, "frequency_cm-1": 61, "speed_km_per_s": 5.4, "lifetime_ps": 76, "percent_of_heat": 1.9}], "heat_capacity_weighted_anharmonic_linewidth_percent_of_frequency": 0.57, "cubic_forces_at_classical_thermal_displacements_percent_of_harmonic": 15, "four_phonon_percent_of_heat_carrying_phonons_scattering": 9, "tunnelling_percent_of_conductivity": 0}, "ground_state": {"method": "r²SCAN", "program": "dft", "energy_above_hull_meV_per_atom": 0, "magnetic_order": "none"}, "notes_on_the_results": {"notes": ["The conductivity would be 11% higher without four-phonon scattering, and 1% lower in the relaxation-time approximation.", "Our own correction for the longest sound waves, which phono3py's mesh samples poorly, gives 14% of the conductivity.", "A separate calculation of its harmonic spectrum, by frozen waves, found no imaginary mode at its own wavevectors."]}, "run_times": {"this_property": ["Drawing of randomly displaced supercells: 1 s on 4 vCPUs (AMD EPYC).", "r²SCAN single point, 90 runs: from 9 s (48 atoms, 2×2×2 k-mesh) to 1.9 min (64 atoms, 2×2×2 k-mesh) on 4 vCPUs, summing to 47 min.", "r²SCAN DFPT permittivity and Born charges with their ground state (16 atoms, 48 k-points, further k-points of its own for the field's response): 59 s on 4 vCPUs (Intel Xeon Platinum 8259CL).", "phono3py and FourPhonon, phonon Boltzmann transport with three-phonon scattering and randomly sampled four-phonon processes, after a fit of force constants to given forces (16 atoms, 441 three-phonon q-points): 4.3 min on 16 vCPUs (AMD EPYC).", "Together these used 4.4 vCPU-hours."]}}